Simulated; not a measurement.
{"formula": "BaCa2", "space_group": "Immm", "property": "plasma frequency and Fermi velocity", "method": {"name": "r²SCAN", "program": "The DFT code and BoltzTraP2 26.3.1", "known_error": "In our tests on 28 metals, its plasma frequencies missed the measured ones by 13% in the median and were mostly too high, most of all in the magnets Fe and FeSn, at 1.7 and 2.6 times the measured."}, "notes": ["BoltzTraP2 interpolated the bands from 4302 irreducible k-points. The sums over the Fermi surface are at 300 K, without spin–orbit coupling, averaged over magnetic domains. The plasma frequency is Drude's, unscreened. All electrons are taken to have one mean free path λ, which isn't calculated. Correlations that make electrons heavier are left out.", "These are the figures of the magnetic order that is given, and can change much with that order."], "caution": "The crystal's structure or ground state is in some doubt; see the notes after the results.", "structure": {"cell": {"a": 4.11, "b": 5.92, "c": 12.378}, "sites": [["Ba", "2a", 0, 0, 0], ["Ca", "4i", 0, 0, 0.328]], "relaxed_in": "r²SCAN", "starting_structure": "a calculated one from the Alexandria database"}, "values": {"plasma_frequency_eV": 2.01, "rms_fermi_velocity_1e5_m_per_s": 2.86, "resistivity_times_mean_free_path_1e-16_ohm_m2": 36.7, "lowest_plasma_frequency_eV": 1.95, "highest_plasma_frequency_eV": 2.14, "resistivity_times_mean_free_path_along_best_axis_1e-16_ohm_m2": 32.8, "resistivity_times_mean_free_path_along_worst_axis_1e-16_ohm_m2": 39.7}, "ground_state": {"method": "r²SCAN", "program": "dft", "energy_above_hull_meV_per_atom": 34, "magnetic_order": "antiferromagnetic"}, "notes_on_the_results": {"notes": ["The plasma frequency is 2.14 eV along b, 1.95 along c and 1.95 along a, with a root mean square of 2.01. On their own k-mesh, these sums have 0.96 states per eV and atom at the Fermi level.", "The resistivity times λ is 32.8 × 10⁻¹⁶ Ω m² along b, 38.2 along a and 39.7 along c, with a harmonic mean of 36.7.", "The remaining notes are on the crystal's structure and ground state.", "The crystal lies 34 meV per atom above another structure of this formula, one built by analogy with a form of BaMg₂, in space group P6_3/mmc.", "Only some starts reach its moments, and DFT often gives such a metal moments that the real one lacks, so this one's may not be real."]}, "run_times": {"this_property": ["r²SCAN single point with band energies, 11 runs (6 atoms, 800 k-points, spin-polarised): from 56 s (bands at 198 k-points) to 1.8 min (bands at 1,528 k-points) on 16 vCPUs (AMD EPYC), summing to 15 min.", "BoltzTraP2, band interpolation and Boltzmann transport, 4 runs (6 atoms, 14 bands): from 3 s (82 irreducible k-points) to 12 s (1,528 irreducible k-points) on 4 vCPUs (AMD EPYC), summing to 23 s.", "BoltzTraP2, band interpolation and Boltzmann transport (6 atoms, 14 bands, 4,302 irreducible k-points): 74 s on 32 vCPUs (AMD EPYC).", "Together these used 4.6 vCPU-hours."]}}